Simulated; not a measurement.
{"formula": "K2Se", "space_group": "Fm-3m", "property": "lattice thermal conductivity", "of": {"temperature_K": 300}, "method": {"name": "the phonons' Boltzmann equation with three-phonon, four-phonon and isotope scattering, and wave-like tunnelling between branches, on forces from r²SCAN+rVV10", "program": "The DFT code, phono3py 4.13 and FourPhonon 1.3, with our own scripts for the force constants", "known_error": "In our test of r²SCAN near 300 K on 44 crystals that are bonded in three dimensions, it lay typically 13% above single crystals' measured values and 50% above polycrystals', and one in ten was off by a factor of 2."}, "notes": ["The conductivity is a mean over directions, for the perfect lattice as it is at 0 K, whether or not that survives to this temperature.", "The force constants were fitted to the forces in 70 randomly displaced supercells, with Born charges found by perturbation theory with r²SCAN.", "The strongest bonds set the cubic forces' share, which says little of a loosely held atom.", "The carriers' medians are weighted by the heat that each mode carries, and that of the free path needn't be the product of the other two. These medians follow whichever modes still carry the heat, so more scattering can raise them.", "Branches are counted from the lowest at each wavevector.", "The phonons' mesh has 4,913 wavevectors, and a listed mode's share of the heat is that of all its equivalent wavevectors together. The modes nearest Γ also stand for the longer waves that the mesh misses, so their shares, and those of the lowest frequencies, depend on the mesh. The four-phonon rates are sampled at random, so the lifetime and share of a mode that is scattered mostly that way can be far off.", "Tunnelling between branches is in the conductivity, and is left out of the shares of the heat and of the medians.", "Wavevectors q are in the reciprocal axes of the conventional cell.", "The remaining notes are on the crystal's structure and ground state.", "The gap in r²SCAN+rVV10 is typically 20 to 30% too narrow, by our tests."], "values": {"conductivity_W_per_m_K": 3.6, "isotopically_pure_conductivity_W_per_m_K": 3.7, "conductivity_in_100_nm_grains_W_per_m_K": 2.6, "frequency_below_which_heat_is_carried_in_100_nm_grains_cm-1": {"50%": 62, "90%": 114}, "percent_of_heat_by_the_lowest_three_branches_in_100_nm_grains": 79, "lattice_thermal_diffusivity_mm2_per_s": 3.3, "isochoric_heat_capacity_MJ_per_m3_K": 1.09, "heat_carriers": {"median_free_path_nm": 14, "median_speed_km_per_s": 1.9, "median_lifetime_ps": 6.6, "percent_of_heat_capacity_that_carries_half_the_heat": 5.3}, "frequency_below_which_heat_is_carried_cm-1": {"50%": 53, "90%": 108}, "percent_of_heat_by_frequency_cm-1": {"0 to 20": 21, "20 to 40": 18, "40 to 60": 20, "60 to 80": 17, "80 to 100": 10, "100 to 120": 8, "120 to 140": 4, "over 140": 2}, "percent_of_heat_by_branch": {"1": 26, "2": 31, "3": 27, "4": 4, "5": 4, "6": 4, "7 to 9": 4}, "modes_that_carry_the_most_heat": [{"branch": 2, "at": "q = (2/17, 2/17, 0)", "equivalent_wavevectors": 12, "frequency_cm-1": 15, "speed_km_per_s": 2.0, "lifetime_ps": 280, "percent_of_heat": 3.9}, {"branch": 2, "at": "q = (1/17, 1/17, 1/17)", "equivalent_wavevectors": 8, "frequency_cm-1": 9, "speed_km_per_s": 1.9, "lifetime_ps": 270, "percent_of_heat": 3.2}, {"branch": 1, "at": "q = (1/17, 1/17, 1/17)", "equivalent_wavevectors": 8, "frequency_cm-1": 9, "speed_km_per_s": 1.9, "lifetime_ps": 270, "percent_of_heat": 3.2}, {"branch": 3, "at": "q = (1/17, 1/17, 1/17)", "equivalent_wavevectors": 8, "frequency_cm-1": 16, "speed_km_per_s": 3.5, "lifetime_ps": 60, "percent_of_heat": 2.4}, {"branch": 3, "at": "q = (2/17, 0, 0)", "equivalent_wavevectors": 6, "frequency_cm-1": 19, "speed_km_per_s": 3.6, "lifetime_ps": 82, "percent_of_heat": 2.3}, {"branch": 2, "at": "q = (3/17, 3/17, 1/17)", "equivalent_wavevectors": 24, "frequency_cm-1": 22, "speed_km_per_s": 1.9, "lifetime_ps": 88, "percent_of_heat": 1.9}, {"branch": 3, "at": "q = (3/17, 1/17, 1/17)", "equivalent_wavevectors": 24, "frequency_cm-1": 30, "speed_km_per_s": 3.5, "lifetime_ps": 20, "percent_of_heat": 1.7}, {"branch": 2, "at": "q = (3/17, 1/17, 1/17)", "equivalent_wavevectors": 24, "frequency_cm-1": 17, "speed_km_per_s": 2.0, "lifetime_ps": 50, "percent_of_heat": 1.3}], "heat_capacity_weighted_anharmonic_linewidth_percent_of_frequency": 2.0, "cubic_forces_at_classical_thermal_displacements_percent_of_harmonic": 28, "four_phonon_percent_of_heat_carrying_phonons_scattering": 16, "tunnelling_percent_of_conductivity": 2}, "structure": {"cell": {"a": 7.628}, "sites": [["K", "8c", 0.25, 0.25, 0.25], ["Se", "4a", 0, 0, 0]], "relaxed_in": "r²SCAN+rVV10", "starting_structure": "a measured one from the Crystallography Open Database"}, "ground_state": {"method": "r²SCAN+rVV10", "program": "dft", "energy_above_hull_meV_per_atom": 0, "magnetic_order": "none"}, "notes_on_the_results": {"notes": ["The conductivity would be 23% higher without four-phonon scattering, and 3% lower in the relaxation-time approximation.", "Our own correction for the longest sound waves, which phono3py's mesh samples poorly, gives 7% of the conductivity.", "The grains' walls are taken to scatter every phonon. The conductivity in grains includes 0.09 W/(m K) of tunnelling, which was calculated again with the walls' scattering added to the modes' widths.", "By the fitted force constants, the lowest optical mode at Γ is 124 cm⁻¹, with 100% of its kinetic energy on K; and the lowest mode of the waves that double the cell, at L, is 51 cm⁻¹, moving the atoms mostly across the wavevector, with 62% of its kinetic energy on Se and 38% on K. A mode can be low because its atoms are heavy, so these shares needn't show which atom is held most loosely.", "A separate calculation of its harmonic spectrum, by frozen waves, found no imaginary mode at its own wavevectors."]}, "run_times": {"this_property": ["Drawing of randomly displaced supercells: 1 s on 4 vCPUs (AMD EPYC).", "r²SCAN+rVV10 single point, 44 runs: from 7 s (21 atoms, 12 k-points) to 20 s (30 atoms, 18 k-points) on 16 vCPUs (AMD EPYC), summing to 8.0 min.", "r²SCAN+rVV10 single point, 30 runs: from 13 s (18 atoms, 2×2×2 k-mesh) to 27 s (27 atoms, 6 k-points) on 4 vCPUs (AMD EPYC), summing to 9.5 min.", "r²SCAN DFPT permittivity and Born charges with their ground state (3 atoms, 5×5×5 k-mesh, further k-points of its own for the field's response): 14 s on 4 vCPUs (AMD EPYC).", "phono3py and FourPhonon, phonon Boltzmann transport with three-phonon scattering and randomly sampled four-phonon processes, after a fit of force constants to given forces (3 atoms, 4,913 three-phonon q-points): 1.9 min on 16 vCPUs (AMD EPYC).", "Together these used 3.3 vCPU-hours."]}}